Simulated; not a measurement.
{"material": "amorphous Mg₀.₅Nd₀.₅O₀.₉₁N₀.₂₃ on GaSb", "family": "amorphous insulators on silicon, germanium and other cubic channels", "design": {"channel": "GaSb", "host": "Mg", "guest": "Nd", "share": 0.5, "nitrogen": 0.2}, "what": "one periodic stack of amorphous Mg₀.₅Nd₀.₅O₀.₉₁N₀.₂₃ and GaSb(001), with two interfaces", "formula": "Ga48Mg39Nd39N21O78Sb40", "method": "A stack is periodic, with two abrupt interfaces on GaSb(001), and has no native oxide, interlayer, hydrogen or fixed charge. Both of the channel's faces end in Ga. The insulator has just enough extra anions to take the electrons of the faces' cut bonds. The insulator was melted and quenched between the faces by the learned potential PET-MAD, with every mass set to 25 u, under restraints that keep the channel whole, its back bonds free of anions, the anions apart and the film unpolarised. Then r²SCAN relaxed it for up to about eight steps at one k-point, with the channel's inner planes held, and lined up the two sides by the potentials at their atoms. The insulator's edges are medians over 6 cells of the glass alone, which PET-MAD quenched and r²SCAN relaxed. They are from PBE0 with 1/ε∞ of exact exchange, in one snapshot of PET-MAD's zero-point and 300 K vibrations. The channel's edges are HSE06's at r²SCAN's lattice, with the valence edge raised as spin–orbit coupling raises r²SCAN's. The code is our DFT code, but for the channel's lattice and spin–orbit shift and the glass's ε∞, which are VASP's.", "check_against_measurements": {"summary": "This method failed its check, against internal photoemission from one group on 12 channels and photoemission from seven groups on silicon. Between channels, a change in the insulator's conduction edge over the channel's valence edge was 0.68 eV off (root mean square), where 0.5 was allowed and predicting no change gives 0.70. A change of insulator was 0.69 eV off for electrons, against 0.64, and 0.87 for holes, against 0.92. Without silica, both were about twice as far off as predicting no change. Against internal photoemission, the conduction edges of insulators other than silica lay 0.5 eV too low on silicon, on average, and 0.5 eV too high on germanium. Barriers for holes were 0.7 eV too high on average, and Al₂O₃'s and HfO₂'s on silicon 0.9 to 2.3 eV too high. Nine of the alloy channels weren't compared, SiGe among them. The channel's gap, which the barrier for electrons subtracts, is unchecked, as are the density, the permittivity and the bonds.", "properties": {}}, "known_limit": "Where our DFT code holds a lanthanide's 4f shell in the core, it uses pslibrary's PAW files with an added f projector. That projector was set by agreement with VASP, so a repeat in VASP isn't wholly independent.", "caveats": ["The potential feels no long-range field, and it sets where the ions near the interface end up, and so the interface's dipole. Melting eight pairs again in r²SCAN moved their mean barriers by up to 0.7 eV, and the standard errors leave that out.", "A stack has a gap if r²SCAN gives it over 0.3 eV at its one k-point. The others are averaged in, and the mean is unsound if they are the majority.", "The learned potential treated Nd as La. DFT has Nd with its 4f shell in the core, so the edges leave out any 4f levels.", "By our own rule, a cell is partly crystallised if its cations' strongest Bragg peak is over half a perfect crystal's. Glassy ones have 0.15 to 0.4 of it, and some lie between.", "The hybrid's gaps of these glasses can miss those of real films by about 2 eV either way. Silica's is 9.9 eV against a measured 8.9 (Afanas'ev and Stesmans, 2000)."], "this_stack": {"electron_barrier_ev": 1.855, "hole_barrier_ev": 1.093, "r2scan_gap_at_one_k_point_ev": 0.01}, "mean_of_all_stacks": {"electron_barrier_ev": 1.509, "hole_barrier_ev": 1.439, "percent_with_a_gap": 60.0}, "partly_crystallised": false, "strongest_bragg_peak_of_the_cations": 0.18, "mean_atom_of_the_channel_faces": {"bonds_to_insulator_anions": 1.625, "bonds_to_insulator_cations": 0.188, "bonds_along_the_face": 0.125, "share_with_under_four_bonds": 0.25}, "largest_force_left_ev_angstrom": 0.172, "quench_ps": 13.8, "structure_from_learned_potential": {"lattice_angstrom": [[12.272, 0.0, 0.0], [0.0, 12.272, 0.0], [0.0, 0.0, 36.788]], "sites_fractional": [["Ga", 0.0363, 0.0321, 0.4327], ["Ga", 0.2199, 0.1937, 0.4094], ["Ga", 0.9521, 0.4502, 0.4011], ["Ga", 0.2743, 0.7823, 0.4162], ["Ga", 0.4821, 0.9898, 0.4213], ["Ga", 0.7633, 0.2688, 0.4064], ["Ga", 0.5325, 0.5248, 0.4137], ["Ga", 0.6752, 0.6813, 0.415], ["Sb", 0.1307, 0.3645, 0.3757], ["Sb", 0.3833, 0.1214, 0.3716], ["Sb", 0.1168, 0.883, 0.3801], ["Sb", 0.3765, 0.6299, 0.3765], ["Sb", 0.6235, 0.382, 0.3687], ["Sb", 0.888, 0.1165, 0.3789], ["Sb", 0.6239, 0.8728, 0.3799], ["Sb", 0.8685, 0.6319, 0.3773], ["Ga", 0.9963, 0.2436, 0.3334], ["Ga", 0.2446, 0.9961, 0.3342], ["Ga", 0.0032, 0.754, 0.3351], ["Ga", 0.2537, 0.5039, 0.3346], ["Ga", 0.5004, 0.2518, 0.331], ["Ga", 0.7516, 0.9984, 0.3367], ["Ga", 0.5005, 0.7543, 0.3346], ["Ga", 0.7548, 0.505, 0.3315], ["Sb", 0.125, 0.125, 0.2919], ["Sb", 0.375, 0.375, 0.2919], ["Sb", 0.125, 0.625, 0.2919], ["Sb", 0.375, 0.875, 0.2919], ["Sb", 0.625, 0.125, 0.2919], ["Sb", 0.875, 0.375, 0.2919], ["Sb", 0.625, 0.625, 0.2919], ["Sb", 0.875, 0.875, 0.2919], ["Ga", 0.0, 0.0, 0.2502], ["Ga", 0.25, 0.25, 0.2502], ["Ga", 0.0, 0.5, 0.2502], ["Ga", 0.25, 0.75, 0.2502], ["Ga", 0.5, 0.0, 0.2502], ["Ga", 0.75, 0.25, 0.2502], ["Ga", 0.5, 0.5, 0.2502], ["Ga", 0.75, 0.75, 0.2502], ["Sb", 0.125, 0.375, 0.2085], ["Sb", 0.375, 0.125, 0.2085], ["Sb", 0.125, 0.875, 0.2085], ["Sb", 0.375, 0.625, 0.2085], ["Sb", 0.625, 0.375, 0.2085], ["Sb", 0.875, 0.125, 0.2085], ["Sb", 0.625, 0.875, 0.2085], ["Sb", 0.875, 0.625, 0.2085], ["Ga", 0.0, 0.25, 0.1668], ["Ga", 0.25, 0.0, 0.1668], ["Ga", 0.0, 0.75, 0.1668], ["Ga", 0.25, 0.5, 0.1668], ["Ga", 0.5, 0.25, 0.1668], ["Ga", 0.75, 0.0, 0.1668], ["Ga", 0.5, 0.75, 0.1668], ["Ga", 0.75, 0.5, 0.1668], ["Sb", 0.125, 0.125, 0.1251], ["Sb", 0.375, 0.375, 0.1251], ["Sb", 0.125, 0.625, 0.1251], ["Sb", 0.375, 0.875, 0.1251], ["Sb", 0.625, 0.125, 0.1251], ["Sb", 0.875, 0.375, 0.1251], ["Sb", 0.625, 0.625, 0.1251], ["Sb", 0.875, 0.875, 0.1251], ["Ga", 0.9969, 0.0026, 0.0829], ["Ga", 0.2466, 0.2556, 0.0811], ["Ga", 0.0074, 0.4947, 0.0804], ["Ga", 0.2492, 0.7495, 0.0836], ["Ga", 0.5047, 0.0006, 0.0805], ["Ga", 0.7585, 0.242, 0.0825], ["Ga", 0.4989, 0.5049, 0.0838], ["Ga", 0.744, 0.752, 0.0818], ["Sb", 0.1345, 0.3764, 0.0325], ["Sb", 0.3834, 0.1389, 0.0419], ["Sb", 0.1292, 0.8825, 0.0431], ["Sb", 0.3914, 0.6477, 0.0419], ["Sb", 0.6403, 0.3855, 0.0455], ["Sb", 0.8844, 0.1201, 0.0358], ["Sb", 0.6289, 0.8776, 0.0349], ["Sb", 0.8702, 0.6223, 0.0425], ["Ga", 0.0371, 0.2032, 0.9837], ["Ga", 0.2642, 0.0133, 0.9986], ["Ga", 0.9754, 0.7701, 0.0047], ["Ga", 0.3183, 0.4985, 0.9975], ["Ga", 0.5024, 0.2889, 0.0019], ["Ga", 0.7882, 0.9539, 0.9898], ["Ga", 0.4751, 0.8022, 0.987], ["Ga", 0.7698, 0.4841, 0.9961], ["O", 0.0769, 0.8396, 0.7533], ["O", 0.9443, 0.2575, 0.5215], ["Mg", 0.9565, 0.9744, 0.8635], ["O", 0.9942, 0.5436, 0.813], ["Nd", 0.8915, 0.3896, 0.8], ["O", 0.791, 0.5039, 0.5112], ["O", 0.5909, 0.2891, 0.8242], ["N", 0.4908, 0.7284, 0.9431], ["O", 0.3184, 0.9487, 0.5159], ["O", 0.2348, 0.2219, 0.7249], ["O", 0.0403, 0.0035, 0.5467], ["N", 0.5125, 0.4617, 0.4582], ["Nd", 0.0587, 0.6594, 0.767], ["Mg", 0.1788, 0.881, 0.6617], ["Nd", 0.2783, 0.5843, 0.6705], ["O", 0.1323, 0.7757, 0.8335], ["O", 0.1534, 0.8872, 0.9314], ["O", 0.6908, 0.0345, 0.5316], ["Nd", 0.5918, 0.593, 0.4962], ["O", 0.838, 0.7643, 0.5371], ["Nd", 0.0867, 0.507, 0.939], ["Mg", 0.7407, 0.8074, 0.7573], ["Nd", 0.2947, 0.3998, 0.7622], ["Nd", 0.5191, 0.2655, 0.4703], ["Nd", 0.1503, 0.4914, 0.8454], ["O", 0.1418, 0.1875, 0.6486], ["N", 0.4306, 0.1064, 0.6666], ["O", 0.4602, 0.0552, 0.7901], ["Mg", 0.6119, 0.0372, 0.7791], ["N", 0.3573, 0.906, 0.9748], ["O", 0.0491, 0.5775, 0.5105], ["Nd", 0.8076, 0.4637, 0.9056], ["Mg", 0.3084, 0.0222, 0.5676], ["O", 0.6889, 0.2345, 0.4479], ["O", 0.5755, 0.5503, 0.5575], ["Nd", 0.4157, 0.208, 0.8278], ["Mg", 0.2008, 0.2759, 0.6028], ["O", 0.9698, 0.8353, 0.8939], ["Mg", 0.6289, 0.6787, 0.913], ["O", 0.0336, 0.6824, 0.9657], ["Mg", 0.7702, 0.0724, 0.7326], ["O", 0.3322, 0.5481, 0.872], ["Mg", 0.3721, 0.6254, 0.9174], ["Nd", 0.7419, 0.682, 0.585], ["Mg", 0.4575, 0.2527, 0.644], ["Nd", 0.4646, 0.94, 0.6362], ["O", 0.4078, 0.8764, 0.8427], ["O", 0.7233, 0.6948, 0.4619], ["N", 0.9546, 0.9624, 0.809], ["Mg", 0.1365, 0.7834, 0.8887], ["Mg", 0.0558, 0.4445, 0.6415], ["N", 0.9223, 0.3762, 0.6639], ["O", 0.2979, 0.7587, 0.8984], ["O", 0.8054, 0.5227, 0.6006], ["O", 0.3202, 0.3331, 0.6383], ["O", 0.2204, 0.0113, 0.7835], ["N", 0.9374, 0.6053, 0.7203], ["Mg", 0.222, 0.855, 0.7328], ["O", 0.3598, 0.8977, 0.4322], ["Nd", 0.7451, 0.3879, 0.6472], ["O", 0.5781, 0.3003, 0.6798], ["O", 0.2361, 0.7312, 0.4607], ["Mg", 0.9907, 0.454, 0.7098], ["O", 0.7964, 0.1384, 0.6843], ["Mg", 0.9529, 0.9346, 0.7528], ["N", 0.5599, 0.2365, 0.9581], ["Nd", 0.6442, 0.1397, 0.5814], ["O", 0.0742, 0.6056, 0.6341], ["O", 0.3428, 0.1053, 0.9112], ["Nd", 0.2264, 0.7634, 0.9689], ["O", 0.6122, 0.819, 0.8827], ["O", 0.0914, 0.625, 0.8926], ["O", 0.9846, 0.4319, 0.8839], ["N", 0.952, 0.2693, 0.9471], ["Nd", 0.8117, 0.9558, 0.6516], ["O", 0.6824, 0.5146, 0.6877], ["O", 0.7513, 0.3023, 0.5833], ["Mg", 0.3099, 0.0142, 0.4673], ["N", 0.171, 0.1074, 0.4465], ["Nd", 0.792, 0.3197, 0.4929], ["O", 0.6616, 0.6835, 0.7381], ["O", 0.2055, 0.153, 0.5664], ["O", 0.3301, 0.8093, 0.7688], ["Mg", 0.4164, 0.4418, 0.6136], ["O", 0.9921, 0.0902, 0.7434], ["Mg", 0.005, 0.9436, 0.9353], ["Mg", 0.6174, 0.1393, 0.6789], ["O", 0.86, 0.0158, 0.5952], ["Nd", 0.9304, 0.6905, 0.8527], ["Nd", 0.7311, 0.1635, 0.8498], ["O", 0.6571, 0.8968, 0.7945], ["O", 0.2727, 0.673, 0.5336], ["O", 0.4661, 0.3152, 0.8903], ["O", 0.6411, 0.0388, 0.636], ["Mg", 0.6881, 0.9551, 0.8998], ["Nd", 0.299, 0.2513, 0.9521], ["Nd", 0.0703, 0.0362, 0.6064], ["Nd", 0.7483, 0.2077, 0.9574], ["N", 0.4734, 0.07, 0.4643], ["N", 0.2778, 0.3417, 0.8257], ["O", 0.1474, 0.4411, 0.6881], ["Mg", 0.5602, 0.8338, 0.8319], ["O", 0.1902, 0.7475, 0.6906], ["O", 0.9643, 0.0193, 0.475], ["Nd", 0.1473, 0.5795, 0.5764], ["O", 0.9705, 0.338, 0.7455], ["Mg", 0.9074, 0.7441, 0.9346], ["Nd", 0.9168, 0.3925, 0.5689], ["N", 0.3098, 0.5674, 0.6049], ["N", 0.2573, 0.9591, 0.6189], ["Nd", 0.4325, 0.894, 0.9066], ["N", 0.9014, 0.8666, 0.9727], ["Mg", 0.8017, 0.9013, 0.8195], ["O", 0.7207, 0.2923, 0.8992], ["Mg", 0.5267, 0.4558, 0.6904], ["Mg", 0.2226, 0.3025, 0.6794], ["Mg", 0.5279, 0.3952, 0.9362], ["O", 0.4861, 0.7577, 0.512], ["Nd", 0.6802, 0.6022, 0.807], ["N", 0.1636, 0.1129, 0.9703], ["O", 0.6167, 0.3037, 0.5195], ["Mg", 0.6186, 0.3926, 0.5652], ["O", 0.2035, 0.358, 0.91], ["Nd", 0.9752, 0.7151, 0.67], ["Nd", 0.0916, 0.145, 0.5139], ["N", 0.0897, 0.3941, 0.5894], ["N", 0.4101, 0.3961, 0.977], ["O", 0.5207, 0.3185, 0.599], ["Nd", 0.3229, 0.7041, 0.832], ["O", 0.8035, 0.6569, 0.9071], ["Nd", 0.462, 0.6972, 0.744], ["Nd", 0.9714, 0.2163, 0.6945], ["O", 0.5805, 0.0664, 0.882], ["O", 0.2198, 0.5674, 0.79], ["O", 0.5726, 0.7675, 0.6064], ["Mg", 0.1086, 0.9074, 0.8029], ["Mg", 0.327, 0.7907, 0.5021], ["Mg", 0.1542, 0.086, 0.7427], ["O", 0.7951, 0.7606, 0.6417], ["Mg", 0.3535, 0.9425, 0.7986], ["O", 0.5119, 0.6897, 0.8091], ["O", 0.6032, 0.0939, 0.729], ["Mg", 0.9256, 0.1201, 0.7938], ["O", 0.7977, 0.9902, 0.8646], ["Nd", 0.6125, 0.6857, 0.6659], ["Nd", 0.5252, 0.9514, 0.5163], ["N", 0.7521, 0.1488, 0.7832], ["O", 0.7368, 0.458, 0.7665], ["Nd", 0.4008, 0.1114, 0.7305], ["O", 0.0163, 0.9069, 0.652], ["O", 0.6031, 0.5085, 0.9059], ["O", 0.2617, 0.5738, 0.9554], ["N", 0.8178, 0.7324, 0.8042], ["Nd", 0.6318, 0.2928, 0.7611], ["Mg", 0.3349, 0.3918, 0.8769], ["O", 0.4991, 0.5421, 0.6455], ["O", 0.7362, 0.0209, 0.9474], ["O", 0.4779, 0.7956, 0.6856], ["O", 0.7504, 0.4665, 0.8455], ["O", 0.8638, 0.3692, 0.4296], ["Mg", 0.6081, 0.3854, 0.8674], ["Mg", 0.1969, 0.0364, 0.9208], ["Nd", 0.4335, 0.6727, 0.5752], ["Mg", 0.1844, 0.6272, 0.4935], ["Nd", 0.8644, 0.9587, 0.5338], ["Mg", 0.774, 0.5651, 0.7273], ["O", 0.8145, 0.9166, 0.7256], ["O", 0.9268, 0.2284, 0.835], ["O", 0.0502, 0.0557, 0.897], ["O", 0.225, 0.9895, 0.7026], ["Mg", 0.5012, 0.1654, 0.9122], ["O", 0.4744, 0.0262, 0.5719], ["Nd", 0.0349, 0.2464, 0.8899], ["N", 0.4037, 0.5228, 0.7216], ["Mg", 0.2655, 0.0821, 0.6597], ["Nd", 0.8891, 0.6485, 0.4915], ["O", 0.4419, 0.2731, 0.7648]]}, "structure_after_r2scan": {"lattice_angstrom": [[12.272, 0.0, 0.0], [0.0, 12.272, 0.0], [0.0, 0.0, 36.788]], "sites_fractional": [["Ga", 0.0329, 0.0303, 0.4354], ["Ga", 0.2154, 0.1947, 0.413], ["Ga", 0.9524, 0.4518, 0.4044], ["Ga", 0.2797, 0.7906, 0.419], ["Ga", 0.4797, 0.0041, 0.4247], ["Ga", 0.7616, 0.2724, 0.4082], ["Ga", 0.5276, 0.5217, 0.4162], ["Ga", 0.6831, 0.6779, 0.417], ["Sb", 0.1294, 0.3664, 0.3774], ["Sb", 0.3788, 0.1233, 0.373], ["Sb", 0.118, 0.883, 0.3816], ["Sb", 0.3783, 0.6369, 0.3776], ["Sb", 0.6208, 0.3826, 0.3698], ["Sb", 0.887, 0.119, 0.3809], ["Sb", 0.6205, 0.8762, 0.3834], ["Sb", 0.8673, 0.6292, 0.3772], ["Ga", 0.9969, 0.2437, 0.3342], ["Ga", 0.2441, 0.9956, 0.3348], ["Ga", 0.0044, 0.7543, 0.3356], ["Ga", 0.256, 0.5053, 0.3355], ["Ga", 0.4991, 0.2502, 0.3316], ["Ga", 0.7515, 0.9971, 0.338], ["Ga", 0.504, 0.7571, 0.3352], ["Ga", 0.7526, 0.5031, 0.3316], ["Sb", 0.125, 0.125, 0.2919], ["Sb", 0.375, 0.375, 0.2919], ["Sb", 0.125, 0.625, 0.2919], ["Sb", 0.375, 0.875, 0.2919], ["Sb", 0.625, 0.125, 0.2919], ["Sb", 0.875, 0.375, 0.2919], ["Sb", 0.625, 0.625, 0.2919], ["Sb", 0.875, 0.875, 0.2919], ["Ga", 0.0, 0.0, 0.2502], ["Ga", 0.25, 0.25, 0.2502], ["Ga", 0.0, 0.5, 0.2502], ["Ga", 0.25, 0.75, 0.2502], ["Ga", 0.5, 0.0, 0.2502], ["Ga", 0.75, 0.25, 0.2502], ["Ga", 0.5, 0.5, 0.2502], ["Ga", 0.75, 0.75, 0.2502], ["Sb", 0.125, 0.375, 0.2085], ["Sb", 0.375, 0.125, 0.2085], ["Sb", 0.125, 0.875, 0.2085], ["Sb", 0.375, 0.625, 0.2085], ["Sb", 0.625, 0.375, 0.2085], ["Sb", 0.875, 0.125, 0.2085], ["Sb", 0.625, 0.875, 0.2085], ["Sb", 0.875, 0.625, 0.2085], ["Ga", 0.0, 0.25, 0.1668], ["Ga", 0.25, 0.0, 0.1668], ["Ga", 0.0, 0.75, 0.1668], ["Ga", 0.25, 0.5, 0.1668], ["Ga", 0.5, 0.25, 0.1668], ["Ga", 0.75, 0.0, 0.1668], ["Ga", 0.5, 0.75, 0.1668], ["Ga", 0.75, 0.5, 0.1668], ["Sb", 0.125, 0.125, 0.1251], ["Sb", 0.375, 0.375, 0.1251], ["Sb", 0.125, 0.625, 0.1251], ["Sb", 0.375, 0.875, 0.1251], ["Sb", 0.625, 0.125, 0.1251], ["Sb", 0.875, 0.375, 0.1251], ["Sb", 0.625, 0.625, 0.1251], ["Sb", 0.875, 0.875, 0.1251], ["Ga", 0.9972, 0.0002, 0.0825], ["Ga", 0.2462, 0.2553, 0.0811], ["Ga", 0.0063, 0.4961, 0.0814], ["Ga", 0.25, 0.7491, 0.0836], ["Ga", 0.5034, 0.0, 0.0812], ["Ga", 0.7573, 0.2432, 0.0817], ["Ga", 0.5001, 0.5031, 0.0839], ["Ga", 0.7421, 0.7521, 0.0824], ["Sb", 0.1335, 0.3827, 0.0343], ["Sb", 0.3764, 0.1303, 0.0423], ["Sb", 0.1275, 0.8762, 0.0426], ["Sb", 0.3862, 0.638, 0.0416], ["Sb", 0.6306, 0.3794, 0.0444], ["Sb", 0.877, 0.1128, 0.0361], ["Sb", 0.62, 0.8707, 0.0359], ["Sb", 0.8672, 0.6192, 0.0442], ["Ga", 0.0169, 0.1739, 0.9819], ["Ga", 0.2551, 0.0059, 0.9986], ["Ga", 0.9785, 0.7601, 0.005], ["Ga", 0.3069, 0.4912, 0.9967], ["Ga", 0.4897, 0.2757, 0.0021], ["Ga", 0.783, 0.9403, 0.9917], ["Ga", 0.4643, 0.7982, 0.9871], ["Ga", 0.7717, 0.4759, 0.9981], ["O", 0.0695, 0.8373, 0.7519], ["O", 0.9404, 0.2389, 0.5273], ["Mg", 0.9498, 0.9656, 0.8619], ["O", 0.9739, 0.5239, 0.8158], ["Nd", 0.8711, 0.3815, 0.7991], ["O", 0.826, 0.4707, 0.521], ["O", 0.5856, 0.2924, 0.8231], ["N", 0.4795, 0.7202, 0.944], ["O", 0.3109, 0.9621, 0.5184], ["O", 0.2341, 0.2268, 0.7244], ["O", 0.0356, 0.9882, 0.5504], ["N", 0.5029, 0.468, 0.4619], ["Nd", 0.015, 0.6703, 0.7752], ["Mg", 0.1779, 0.8871, 0.663], ["Nd", 0.2745, 0.5887, 0.672], ["O", 0.1468, 0.8005, 0.8336], ["O", 0.1364, 0.8814, 0.9296], ["O", 0.6974, 0.0143, 0.5313], ["Nd", 0.5711, 0.6171, 0.4954], ["O", 0.8336, 0.7453, 0.5423], ["Nd", 0.0848, 0.513, 0.9334], ["Mg", 0.74, 0.8028, 0.7557], ["Nd", 0.2844, 0.3994, 0.7594], ["Nd", 0.5292, 0.2753, 0.477], ["Nd", 0.1407, 0.4839, 0.8401], ["O", 0.1283, 0.1878, 0.6502], ["N", 0.4316, 0.1068, 0.6675], ["O", 0.455, 0.0539, 0.7912], ["Mg", 0.6049, 0.0267, 0.7788], ["N", 0.3494, 0.9007, 0.9751], ["O", 0.0585, 0.5849, 0.5148], ["Nd", 0.7832, 0.4503, 0.9111], ["Mg", 0.3054, 0.0267, 0.5697], ["O", 0.6849, 0.2399, 0.4492], ["O", 0.5729, 0.5672, 0.5545], ["Nd", 0.4105, 0.2164, 0.8228], ["Mg", 0.1884, 0.2786, 0.6032], ["O", 0.9496, 0.8219, 0.8926], ["Mg", 0.6176, 0.6684, 0.9147], ["O", 0.0301, 0.6734, 0.9647], ["Mg", 0.7633, 0.0714, 0.7321], ["O", 0.3131, 0.5421, 0.8712], ["Mg", 0.3654, 0.6169, 0.9153], ["Nd", 0.7329, 0.6711, 0.5892], ["Mg", 0.4592, 0.2562, 0.6458], ["Nd", 0.4627, 0.9412, 0.637], ["O", 0.4035, 0.8701, 0.8436], ["O", 0.7286, 0.6726, 0.4648], ["N", 0.9482, 0.9637, 0.8065], ["Mg", 0.1182, 0.7811, 0.8854], ["Mg", 0.0455, 0.4544, 0.6442], ["N", 0.9126, 0.3873, 0.6692], ["O", 0.2868, 0.7527, 0.9001], ["O", 0.7549, 0.4901, 0.5981], ["O", 0.3164, 0.3267, 0.6377], ["O", 0.2184, 0.0193, 0.7827], ["N", 0.9306, 0.6058, 0.7237], ["Mg", 0.2175, 0.8495, 0.7333], ["O", 0.3618, 0.9072, 0.4358], ["Nd", 0.7278, 0.3701, 0.6494], ["O", 0.573, 0.2989, 0.6871], ["O", 0.2411, 0.7389, 0.4631], ["Mg", 0.994, 0.4552, 0.7152], ["O", 0.79, 0.1416, 0.6851], ["Mg", 0.9508, 0.9392, 0.7499], ["N", 0.545, 0.2266, 0.9576], ["Nd", 0.6827, 0.1058, 0.5857], ["O", 0.0672, 0.6123, 0.6352], ["O", 0.3323, 0.0909, 0.9125], ["Nd", 0.2228, 0.759, 0.963], ["O", 0.6013, 0.809, 0.8838], ["O", 0.0778, 0.622, 0.8853], ["O", 0.9598, 0.4325, 0.8937], ["N", 0.9196, 0.2318, 0.9479], ["Nd", 0.8119, 0.9405, 0.6542], ["O", 0.6697, 0.5159, 0.6846], ["O", 0.773, 0.2615, 0.5975], ["Mg", 0.3065, 0.0257, 0.4697], ["N", 0.164, 0.1106, 0.4506], ["Nd", 0.8032, 0.3065, 0.4935], ["O", 0.6569, 0.6786, 0.7383], ["O", 0.195, 0.1532, 0.5682], ["O", 0.3259, 0.8085, 0.7704], ["Mg", 0.4119, 0.4465, 0.6173], ["O", 0.9885, 0.0942, 0.742], ["Mg", 0.9878, 0.9359, 0.9336], ["Mg", 0.6074, 0.1281, 0.6797], ["O", 0.8425, 0.9996, 0.5952], ["Nd", 0.8943, 0.6445, 0.859], ["Nd", 0.7208, 0.1559, 0.8469], ["O", 0.6543, 0.886, 0.7947], ["O", 0.2727, 0.6845, 0.5367], ["O", 0.4477, 0.3066, 0.8893], ["O", 0.6418, 0.0181, 0.6405], ["Mg", 0.6842, 0.941, 0.8985], ["Nd", 0.2809, 0.2407, 0.9501], ["Nd", 0.069, 0.0333, 0.608], ["Nd", 0.7245, 0.1755, 0.9466], ["N", 0.4687, 0.0856, 0.4679], ["N", 0.2691, 0.3432, 0.8228], ["O", 0.1469, 0.4455, 0.6903], ["Mg", 0.5528, 0.8216, 0.8318], ["O", 0.1892, 0.7506, 0.6894], ["O", 0.9634, 0.0064, 0.478], ["Nd", 0.1429, 0.5783, 0.5784], ["O", 0.9651, 0.3337, 0.7484], ["Mg", 0.8953, 0.7379, 0.9364], ["Nd", 0.9054, 0.372, 0.5737], ["N", 0.3074, 0.5684, 0.6056], ["N", 0.2515, 0.9648, 0.6204], ["Nd", 0.4251, 0.884, 0.9059], ["N", 0.8999, 0.8584, 0.9753], ["Mg", 0.8012, 0.8889, 0.8191], ["O", 0.7072, 0.286, 0.8945], ["Mg", 0.5181, 0.4592, 0.6945], ["Mg", 0.2145, 0.3046, 0.6785], ["Mg", 0.5074, 0.3825, 0.9368], ["O", 0.4808, 0.7745, 0.5134], ["Nd", 0.6729, 0.5975, 0.8013], ["N", 0.1538, 0.1051, 0.9709], ["O", 0.6372, 0.3082, 0.5248], ["Mg", 0.6316, 0.4106, 0.5693], ["O", 0.1833, 0.3436, 0.9091], ["Nd", 0.9836, 0.7187, 0.6747], ["Nd", 0.0838, 0.1283, 0.5164], ["N", 0.0808, 0.4012, 0.5931], ["N", 0.3911, 0.3797, 0.9786], ["O", 0.5387, 0.3486, 0.6089], ["Nd", 0.308, 0.7037, 0.8306], ["O", 0.7852, 0.6433, 0.9153], ["Nd", 0.4569, 0.7013, 0.7452], ["Nd", 0.9587, 0.2201, 0.6942], ["O", 0.5863, 0.0656, 0.8876], ["O", 0.1933, 0.576, 0.7914], ["O", 0.5703, 0.7582, 0.6089], ["Mg", 0.1058, 0.9159, 0.8007], ["Mg", 0.3209, 0.8058, 0.505], ["Mg", 0.1507, 0.0923, 0.7414], ["O", 0.7934, 0.7507, 0.6459], ["Mg", 0.346, 0.9423, 0.8004], ["O", 0.5061, 0.6807, 0.8088], ["O", 0.5953, 0.0883, 0.7301], ["Mg", 0.9183, 0.1225, 0.7927], ["O", 0.7904, 0.9853, 0.8631], ["Nd", 0.6018, 0.6871, 0.6674], ["Nd", 0.5207, 0.9634, 0.5185], ["N", 0.7453, 0.1469, 0.7824], ["O", 0.7236, 0.4486, 0.7643], ["Nd", 0.3931, 0.1085, 0.731], ["O", 0.0114, 0.9094, 0.6548], ["O", 0.585, 0.496, 0.9086], ["O", 0.2594, 0.5672, 0.9545], ["N", 0.8251, 0.7224, 0.8043], ["Nd", 0.6213, 0.283, 0.7581], ["Mg", 0.3166, 0.3848, 0.8756], ["O", 0.4663, 0.5544, 0.654], ["O", 0.7263, 0.9915, 0.9482], ["O", 0.475, 0.8016, 0.6889], ["O", 0.7513, 0.4976, 0.8483], ["O", 0.8638, 0.3703, 0.4325], ["Mg", 0.5903, 0.3801, 0.8677], ["Mg", 0.1824, 0.0288, 0.9194], ["Nd", 0.428, 0.6778, 0.5752], ["Mg", 0.1887, 0.6364, 0.496], ["Nd", 0.8658, 0.9351, 0.5345], ["Mg", 0.7674, 0.5557, 0.7236], ["O", 0.8106, 0.9155, 0.7244], ["O", 0.9099, 0.2281, 0.8368], ["O", 0.0357, 0.0534, 0.8965], ["O", 0.2282, 0.9922, 0.704], ["Mg", 0.4829, 0.1571, 0.911], ["O", 0.4751, 0.0197, 0.5753], ["Nd", 0.0106, 0.2444, 0.8916], ["N", 0.3946, 0.5276, 0.7267], ["Mg", 0.2647, 0.0875, 0.6597], ["Nd", 0.8876, 0.6241, 0.4997], ["O", 0.4321, 0.2728, 0.7633]]}, "definitions": "The barrier for holes is the channel's valence edge less the insulator's, and that for electrons is the insulator's conduction edge less the channel's. By our own rule, the glass's valence edge passes over one filled level for every 20 anions, which in oxides usually puts it 0.2 to 0.7 eV under the highest, and with nitrogen can put it further. Its conduction edge passes over up to as many empty levels that are spread over fewer than ten atoms.", "run_times": ["r²SCAN and HSE06 on the channel's crystal in our DFT code (8 atoms): 64 s on 16 vCPUs (AMD EPYC).", "melt, quench and vibrations of the glass with PET-MAD, 6 runs (111 atoms): 1,107 to 4,014 s each on 4 vCPUs (AMD EPYC, Intel Xeon).", "r²SCAN relaxation of the glass in our DFT code, 6 runs (111 atoms): 157 to 807 s each on 16 vCPUs (AMD EPYC, Intel Xeon).", "levels of the glass in our DFT code, once with HSE06 and twice with dielectric-dependent PBE0, 6 runs (111 atoms): 294 to 798 s each on 16 vCPUs (AMD EPYC, Intel Xeon).", "melt and quench of the insulator on the channel with PET-MAD, 10 runs (265 atoms): 499 to 1,721 s each on 16 vCPUs (AMD EPYC, Intel Xeon).", "r²SCAN relaxation of the stack in our DFT code, 10 runs (265 atoms): 516 to 1,469 s each on 16 vCPUs (AMD EPYC, Intel Xeon)."]}